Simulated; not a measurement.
{"formula": "Ta2V3B2", "space_group": "C2/m", "property": "relaxed structure and formation energy", "method": {"name": "r²SCAN", "program": "dft", "known_error": "On alloys and other crystals with few anions or none in our tests, it missed measured formation enthalpies by 0.05 eV per atom and volumes by 1.5% on average. Its competing phases and elements may have used any of our builds. Put on one zero, their energies agreed within 0.13 meV per atom in nine of ten, but about one magnetic run in fifty ended in another state."}, "notes": ["A learned potential took the relaxation's first steps, and DFT finished it. No distortion of lower symmetry was looked for, except any that an order of spins or orbitals brings, so the crystal may be unstable against one.", "The values with spin–orbit coupling rest on a further run, with no atom moved. All the others leave it out.", "The hull is built from a list of measured and predicted phases of these elements, in the same method. Most of those were relaxed by a learned potential and then loosely by DFT, which in a few left the potential's cell as it was.", "In our tests the cohesive energies of 22 transition metals missed by 0.4 eV per atom on average, and a compound carries its elements' errors in proportion.", "The states at the Fermi level are averaged over about 0.1 eV.", "A label such as V1 counts that element's sites, in the structure's order.", "The formation energy is relative to bcc Ta, bcc V and α-rhombohedral B.", "Our list of phases has no other structure of this formula, so none was compared."], "values": {"formation_energy_eV_per_atom": -0.541, "energy_above_hull_meV_per_atom": 78, "cohesive_energy_eV_per_atom": 6.59, "band_gap_eV": 0.0, "states_at_fermi_level_per_eV_per_atom": 0.65, "unenhanced_sommerfeld_coefficient_mJ_per_K2_per_mol_of_atoms": 1.54, "density_g_per_cm3": 10.43, "volume_Å3_per_atom": 12.2, "magnetic_order": "none", "formation_energy_with_spin_orbit_eV_per_atom": -0.543, "band_gap_with_spin_orbit_eV": 0.0, "states_at_fermi_level_with_spin_orbit_per_eV_per_atom": 0.66, "dimensions_of_bonding": 3, "is_polar": false, "nearest_neighbours_Å": {"B–B": 1.86, "V–B": 2.24, "Ta–B": 2.41}, "neighbours": {"Ta": "5 B (2 at 2.41, 2 at 2.43 and 1 at 2.65 Å), 7 V at 2.77 to 3.11 Å and 5 Ta (2 at 2.96, 1 at 3.14 and 2 at 3.17 Å)", "V1": "2 B at 2.40 Å, 8 V (4 at 2.47, 2 at 2.92 and 2 at 3.17 Å) and 4 Ta at 2.83 Å", "V2": "2 B at 2.24 Å (90° apart), 5 V (2 at 2.47, 2 at 2.58 and 1 at 2.92 Å) and 5 Ta at 2.77 to 3.11 Å", "B": "1 B at 1.86 Å, 3 V (2 at 2.24 and 1 at 2.40 Å) and 5 Ta (2 at 2.41, 2 at 2.43 and 1 at 2.65 Å)"}, "lowest_mixture_of_other_formulas": [{"formula": "Ta2VB2", "space_group": "P4/mbm", "share_of_atoms": 0.476, "formation_energy_eV_per_atom": -0.822, "structure_is_by_analogy": true}, {"formula": "TaV2", "space_group": "P6_3/mmc", "share_of_atoms": 0.286, "formation_energy_eV_per_atom": -0.136, "structure_is_by_analogy": true}, {"formula": "V3B2", "space_group": "P4/mbm", "share_of_atoms": 0.238, "formation_energy_eV_per_atom": -0.796, "structure_is_from": "the Materials Project"}], "energy_above_that_mixture_meV_per_atom": 78}, "structure": {"cell": {"a": 8.966, "b": 3.175, "c": 6.049, "beta": 97.43}, "sites": [["Ta", "4i", 0.3649, 0, 0.6408], ["V", "2a", 0, 0, 0], ["V", "4i", 0.3238, 0, 0.1431], ["B", "4i", 0.0688, 0, 0.6291]], "relaxed_in": "r²SCAN", "before_relaxation": {"source": "a calculated one from the Alexandria database", "space_group": "C2/m", "cell": {"a": 9.008, "b": 3.186, "c": 6.069, "beta": 97.25}, "sites": [["Ta", "4i", 0.3647, 0, 0.6406], ["V", "2a", 0, 0, 0], ["V", "4i", 0.3242, 0, 0.1439], ["B", "4i", 0.068, 0, 0.6285]]}}, "notes_on_the_results": {"notes": ["The TaV₂ in the mixture lies 15 meV per atom below a measured form, which is in space group Fd-3m (COD 1527465).", "No lower state came from starting with parallel or opposed spins."]}, "run_times": {"relaxation_and_ground_state": ["The learned potential PET-OMat, first guess at the structure, which DFT may not use (7 atoms): 8 s on 4 vCPUs (Intel Xeon).", "r²SCAN single point, 7 runs (7 atoms): from 8 s (108 k-points, spin-polarised) to 24 s (384 k-points, spin-polarised, light settings) on 4 vCPUs (AMD EPYC), summing to 1.8 min.", "r²SCAN single point, 4 runs: from 5 s (7 atoms, 1,176 k-points) to 16 s (14 atoms, 192 k-points, spin-polarised, light settings) on 16 vCPUs (AMD EPYC), summing to 44 s.", "r²SCAN relaxation, 2 runs (7 atoms): 11 s (450 k-points, 6 steps) and 11 s (1,176 k-points, 3 steps) on 16 vCPUs (AMD EPYC).", "r²SCAN single point with band energies (7 atoms, 576 k-points, bands at 726 k-points): 10 s on 16 vCPUs (AMD EPYC).", "r²SCAN single point with density of states (7 atoms, 225 k-points, 1,800-point k-mesh for the density of states): 6 s on 16 vCPUs (AMD EPYC).", "r²SCAN+SOC single point with density of states (7 atoms, 225 k-points, 1,800-point k-mesh for the density of states): 25 s on 16 vCPUs (AMD EPYC).", "Together these used 36 vCPU-minutes."]}}